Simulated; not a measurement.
{"formula": "Zn2Ge2AsP3", "space_group": "C2", "property": "point defect", "of": {"defect": "interstitial H"}, "method": {"name": "r²SCAN supercell at one k-point, searched from several starting structures in PBEsol, corrected for its size, and set against HSE06's band edges", "program": "VASP 6.6.1, with our DFT code for the band edges and the permittivity, and pydefect 0.10.1 for the correction", "known_error": "Hydrogen's levels were 0.07 eV from measured ones on average in eight semiconductors; formation energies were 0.5 eV off for Schottky and Frenkel pairs, nearly all in halides, and a like calculation of neutral oxygen vacancies was 0.8 eV off."}, "notes": ["Charges from +1 to −1 were calculated, in a supercell of 48 atoms whose images lie 10.2 Å apart. There, at one mean-value k-point, away from Γ, VASP relaxed 13 defect structures with PBEsol, and then, with r²SCAN, the best at each charge that the defect held. A relaxation stops, often at its first step in the second functional, once it is predicted to gain under 4 meV more in the first or 8 meV in the second, and that gain is counted. One that runs out of steps may have up to 50 meV left. The size correction (after Kumagai and Oba) uses a static permittivity of 12.6 to 13.0 by axis.", "H₂ is taken as no richer than at 1000 K and 1 bar, and all else is at 0 K.", "Only its likeliest places were calculated, so a lower one may have been missed. Only the nearest neighbours are listed, so longer bonds may be left out.", "The remaining notes are on the crystal's structure and ground state.", "The gap in r²SCAN is typically 20 to 30% too narrow, by our tests."], "structure": {"cell": {"a": 12.142, "b": 5.493, "c": 5.511, "beta": 116.76}, "sites": [["Zn", "4c", 0.1291, 0, 0.8699], ["Ge", "4c", 0.1263, 0.5134, 0.381], ["As", "2a", 0, 0.2564, 0], ["P", "2b", 0, 0.7553, 0.5], ["P", "4c", 0.2501, 0.2594, 0.7441]], "relaxed_in": "r²SCAN", "starting_structure": "a calculated one from the Open Quantum Materials Database"}, "values": {"host_band_gap_eV": 1.8, "stable_charges": [1, -1], "transition_levels": [{"charges": "+1/-1", "above_valence_band_eV": 1.1, "below_conduction_band_eV": 0.7}], "formation_energy_with_fermi_level_at_valence_band_top_eV": {"+1": 0.94, "-1": 3.13}, "formation_energy_with_fermi_level_in_mid_gap_eV": 1.84, "growth_for_these_energies": {"favours_the_defect": "most", "chemical_potentials_from_elements_at_0_K_eV": {"H": -0.71}, "in_equilibrium_with": ["H₂ gas at 1000 K and 1 bar"]}}, "ground_state": {"method": "r²SCAN", "program": "our DFT code", "energy_above_hull_meV_per_atom": 4, "magnetic_order": "none"}, "notes_on_the_results": {"notes": ["Aligned by the mean electrostatic potential, HSE06's valence-band top lies 0.26 eV below r²SCAN's, and its conduction-band bottom 0.18 eV above r²SCAN's, whose gap is 1.36 eV with the supercell's settings. Unless it is said below, a deep level stays put while those edges move, so its depth changes by that edge's shift.", "The level (+1/−1) takes more than one electron at once (negative U), and there the charge 0 lies 0.67 eV higher by a hydrogen-like estimate.", "At a charge of +1, it has 1 P at 1.42 Å. At a charge of −1, it has 1 Ge at 1.58 Å."]}, "run_times": {"this_property": ["Our DFT code, r²SCAN single point (8 atoms, 60 k-points): 5 s on 4 vCPUs (AMD EPYC 9R45).", "Our DFT code, HSE06 single point with band energies (8 atoms, 5×5×5 k-mesh, bands at 4 k-points): 97 s on 16 vCPUs (AMD EPYC).", "Our DFT code, r²SCAN single point with band energies (8 atoms, 128 k-points, bands at 4 k-points): 7 s on 4 vCPUs (AMD EPYC 9R45).", "Our DFT code, r²SCAN DFPT Γ-point phonons, permittivity and Born charges with their ground state (8 atoms, 96 k-points, 384-point k-mesh for the density and further k-points of its own for the field's response): 97 s on 16 vCPUs (AMD EPYC).", "pydefect, finite-size charge corrections, 13 runs: 1 to 2 s each on 4 vCPUs (AMD EPYC), summing to 25 s.", "Its runs, timed or not, include those on the perfect crystal, and any on an element, but not those behind its hull of competing phases."]}}